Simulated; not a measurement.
{"formula": "Mg17Al11Si", "space_group": "Cm", "property": "Bader charges", "method": {"name": "r²SCAN, with Bader's analysis of the density", "program": "our DFT code", "known_error": "In our tests on over 100 crystals, our DFT code's and VASP's mean charges of an element differed by 0.01 e in the median, and by about 0.3 e at most, in perchlorates, where our DFT code's match a calculation with all the electrons."}, "notes": ["Sites are numbered by element in the order of the structure's list, and are given only where an element's atoms differ by 0.05 e or more.", "A Bader charge is not an oxidation state: in a salt it's usually smaller, and in an alloy it also counts how the atoms share the space.", "Our own script averages the atoms' charges, and gives any maximum of the density on a bond between two like atoms of a non-metal or metalloid to those atoms.", "Electrons between the atoms, as in an electride, count as an atom's unless the density has a maximum there."], "structure": {"cell": {"a": 10.453, "b": 14.781, "c": 9.015, "beta": 125.31}, "sites": [["Mg", "2a", 0, 0, 0], ["Mg", "2a", 0.001, 0, 0.6575], ["Mg", "2a", 0.3149, 0, 0.7123], ["Mg", "2a", 0.3436, 0, 0.3443], ["Mg", "2a", 0.6053, 0, 0.2851], ["Mg", "4b", 0.0145, 0.3016, 0.3158], ["Mg", "4b", 0.0384, 0.3556, 0.998], ["Mg", "4b", 0.1968, 0.1984, 0.6822], ["Mg", "4b", 0.3262, 0.3269, 0.9998], ["Mg", "4b", 0.3416, 0.3431, 0.3958], ["Mg", "4b", 0.4452, 0.1574, 0.6035], ["Al", "2a", 0.6371, 0, 0.8303], ["Al", "4b", 0.0883, 0.092, 0.3632], ["Al", "4b", 0.1819, 0.1832, 0.185], ["Al", "4b", 0.2259, 0.4077, 0.6355], ["Al", "4b", 0.2762, 0.0907, 0.0003], ["Al", "4b", 0.4966, 0.3169, 0.813], ["Si", "2a", 0.8172, 0, 0.1846]], "relaxed_in": "r²SCAN", "starting_structure": "a calculated one from the Materials Project"}, "values": {"mean_charges_e": {"Mg": 1.37, "Al": -1.86, "Si": -2.72}, "charges_of_unlike_sites_e": {"Mg1": 1.5, "Mg2": 1.35, "Mg3": 1.38, "Mg4": 1.35, "Mg5": 1.38, "Mg6": 1.37, "Mg7": 1.34, "Mg8": 1.36, "Mg9": 1.35, "Mg10": 1.37, "Mg11": 1.34, "Al1": -1.52, "Al2": -1.67, "Al3": -1.91, "Al4": -1.97, "Al5": -1.99, "Al6": -1.95}, "mean_basin_volumes_Å3": {"Mg": 8.3, "Al": 35.3, "Si": 38.2}}, "ground_state": {"method": "r²SCAN", "program": "our DFT code", "energy_above_hull_meV_per_atom": 28, "magnetic_order": "none"}, "run_times": {"this_property": ["Our DFT code, r²SCAN single point with Bader charges (29 atoms, 180 k-points): 51 s on 16 vCPUs (AMD EPYC)."]}}